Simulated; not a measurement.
{"formula": "SrRh", "space_group": "Pnma", "property": "magnetic ground state among collinear orders", "method": {"name": "r²SCAN", "program": "dft", "known_error": "On metals with no moment on V to Ni or in an f shell in our tests, it told rightly whether a magnet has a net moment or is an antiferromagnet in 4 of 7, gave moments to 7 of 18 that have no magnetic order, and made weak magnets' moments several times too large. Its competing phases and elements may have used any of our builds. Put on one zero, their energies agreed within 0.13 meV per atom in nine of ten, but about one magnetic run in fifty ended in another state."}, "notes": ["The moments are spins alone, and a site's is that within a sphere whose radius is about 0.4 of its atom's shortest bond."], "caution": "Some of these results are doubtful; see the notes after them.", "structure": {"cell": {"a": 8.5, "b": 4.511, "c": 5.717}, "sites": [["Sr", "4c", 0.1797, 0.25, 0.0913], ["Rh", "4c", 0.0218, 0.25, 0.5698]], "relaxed_in": "r²SCAN", "starting_structure": "a calculated one, made by putting other elements into a structure from the Materials Project or the Crystallography Open Database and relaxing it with the learned potential PET-OMat"}, "values": {"magnetic_order": "antiferromagnetic", "kind_of_order_is_decided_in_this_method": false, "net_moment_μB_per_formula_unit": 0.0, "site_moments_μB": {"Rh": [0.28, -0.28]}, "list_of_orders": [{"order": "the ground state's order (spins opposed in half of the Rh–Rh pairs at 4.72 Å)", "energy_meV_per_magnetic_atom": -2.2}, {"order": "parallel spins", "energy_meV_per_magnetic_atom": 0}, {"order": "spins opposed in all of the Rh–Rh pairs at 4.72 Å", "energy_meV_per_magnetic_atom": 0.4}, {"order": "no moments", "energy_meV_per_magnetic_atom": 9.4}]}, "ground_state": {"method": "r²SCAN", "program": "dft", "energy_above_hull_meV_per_atom": 2}, "notes_on_the_results": {"notes": ["By their coarse meshes of k-points, the list's energies can be several meV off.", "The magnetic order is undecided, since the lowest states are too close to rank with confidence. The values are for one of them. Spins are parallel out to 4.51 Å, and opposed in half of the Rh–Rh pairs at 4.72 Å and in half at 5.32 Å. The spins form alternating (101) layers, 4.7 Å apart. DFT often gives a metal weak moments that the real one lacks, so this one's may not be real.", "This is the lowest state found from 14 collinear starts. The list's distances and energies, per Rh, are from rougher runs with fewer k-points, on the structure relaxed from parallel spins. With the full k-points, and relaxed only where that promised a gain, this state lies 1.6 meV per Rh below parallel spins. Relaxing this order promised next to no gain, so its structure is the one to which the parallel start relaxed."]}}